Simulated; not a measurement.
{"formula": "Sc3FeZn2", "space_group": "P4/mmm", "property": "orbital make-up of the electronic states", "method": {"name": "r²SCAN, with Löwdin's projections of the states", "program": "our DFT code", "known_error": "In our tests on 61 crystals, our DFT code and VASP agreed within 0.05 eV on a centre and 1 point on a share nine times in ten, but another choice of orbitals often changes a share by 10 to 60% of itself, and typically moves a centre by 0.1 eV, or by 0.3 for an early metal's d and 0.7 for a metal's p."}, "notes": ["Our DFT code projects the states on free atoms' orbitals, made orthogonal by Löwdin's method, and our own script averages over energy, so counts and shares are approximate.", "A shell's centre is the mean energy of the middle 80% of its filled states, over all its element's atoms, and its marks are the means around their 10% and 90% points. Its count includes its share of the bonds, so a formally empty shell has one too.", "In our tests against measurement (in arXiv:1505.05245 and arXiv:2007.11150), r²SCAN put the d states of Zn and Cd 1.6 to 3.2 eV too high.", "Energies are from the Fermi level, and states are counted down to −12 eV, or −17 for Sc 3d and Zn 3d. A shell may have gaps between its marks, so its centre is a mean and needn't be a level. Weight in a distant band can pull a mark far out, and the centre too.", "Densities of states are of both spins, and are converged to about 5%, except beside narrow peaks and in dips. Those at the Fermi level are averaged over about 0.1 eV, so beside a steep edge they take in its tail.", "The rest of the states lies in shells that aren't named, such as most elements' outer s, or in no orbital, as between the atoms. Most metals' empty p shells aren't projected on, so their neighbours' counts and shares take in part of that weight.", "The d shell of Sc is wide enough to take in part of the neighbours' states, so its weight in the filled states and at the Fermi level can be too high.", "The remaining notes are on the crystal's structure and ground state.", "r²SCAN puts the magnetic metals Cr, Fe and Co too low in energy beside many of their compounds, so one that has been made can seem unstable, most of all where that element is among its competing phases.", "r²SCAN can give a metal moments that are too large, or that the real one lacks, and can choose the wrong order."], "caution": "The crystal's structure or ground state is in some doubt; see the notes after the results.", "values": {"filled_shells": {"Sc 3d": {"electrons_per_atom": 2.1, "centre_eV": -1.46, "lower_mark_eV": -4.0, "upper_mark_eV": -0.2}, "Fe 3d": {"electrons_per_atom": 6.8, "centre_eV": -1.97, "lower_mark_eV": -3.0, "upper_mark_eV": -0.3}, "Zn 3d": {"electrons_per_atom": 9.9, "centre_eV": -7.2, "lower_mark_eV": -7.3, "upper_mark_eV": -7.0}}, "states_at_the_fermi_level_per_eV_per_atom": 0.89, "mean_states_per_eV_per_atom_in_ranges_from_the_fermi_level": {"−1.5 to 0 eV": 0.91, "−0.3 to 0 eV": 1.06, "0 to 0.3 eV": 0.86, "0 to 1.5 eV": 0.66}, "shares_at_the_fermi_level_percent": {"Sc 3d": 48, "Fe 3d": 31, "Zn 3d": 1, "the rest": 21}, "states_at_the_fermi_level_per_eV_per_atom_of_its_element": {"Sc 3d": 0.85, "Fe 3d": 1.65, "Zn 3d": 0.015}}, "structure": {"cell": {"a": 3.271, "c": 10.034}, "sites": [["Sc", "1a", 0, 0, 0], ["Sc", "2g", 0, 0, 0.3452], ["Fe", "1d", 0.5, 0.5, 0.5], ["Zn", "2h", 0.5, 0.5, 0.1719]], "relaxed_in": "r²SCAN", "starting_structure": "a calculated one from the Alexandria database"}, "ground_state": {"method": "r²SCAN", "program": "our DFT code", "energy_above_hull_meV_per_atom": 67, "magnetic_order": "ferromagnetic", "kind_of_order_is_decided_in_this_method": false}, "notes_on_the_results": {"notes": ["Within 1.5 eV of the Fermi level the density of states, per eV and atom and averaged over about 0.1 eV, is highest (1.16) at −0.60 eV. It stays above half of that from −0.83 to +0.47 eV. Within 1.5 eV of the Fermi level it is lowest (0.44) at +0.90 eV.", "The remaining notes are on the crystal's structure and ground state.", "The magnetic order is undecided, since the lowest states are too close to rank with confidence."]}, "run_times": {"this_property": ["Our DFT code, r²SCAN single point with density of states (6 atoms, 484 k-points, 2,800-point k-mesh for the density of states, spin-polarised): 20 s on 16 vCPUs (AMD EPYC)."]}}